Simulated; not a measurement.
{"formula": "Ti5Bi4", "space_group": "I4/m", "property": "relaxed structure and formation energy", "method": {"name": "r²SCAN", "program": "dft", "known_error": "On compounds other than oxides and halides in our tests, it missed measured formation enthalpies by 0.06 eV per atom and volumes by 1.6% on average. Its competing phases and elements may have used any of our builds. Put on one zero, their energies agreed within 0.13 meV per atom in nine of ten, but about one magnetic run in fifty ended in another state."}, "notes": ["A learned potential took the relaxation's first steps, and DFT finished it. No distortion of lower symmetry was looked for, except any that an order of spins or orbitals brings, so the crystal may be unstable against one.", "The values with spin–orbit coupling rest on a further run, with no atom moved and the spins started along c. All the others leave it out. In our tests on four compounds of Pb, formation energies lay 0.12 eV per atom below measured enthalpies on average without the coupling, and 0.03 below with it.", "The hull is built from a list of measured and predicted phases of these elements, in the same method. Most of those were relaxed by a learned potential and then loosely by DFT, which in a few left the potential's cell as it was.", "In our tests the cohesive energies of 22 transition metals missed by 0.4 eV per atom on average, and a compound carries its elements' errors in proportion.", "Without spin–orbit coupling, which lowers free atoms of Tl, Pb, Bi and Po, the cohesive energy is too high.", "The states at the Fermi level are averaged over about 0.1 eV.", "A label such as Ti1 counts that element's sites, in the structure's order.", "The formation energy is relative to ω-Ti (lower in r²SCAN than its usual form) and rhombohedral Bi.", "Our list of phases has no other structure of this formula, so none was compared.", "r²SCAN can give a metal moments that are too large, or that the real one lacks, and can choose the wrong order."], "structure": {"cell": {"a": 10.535, "c": 3.886}, "sites": [["Ti", "2a", 0, 0, 0], ["Ti", "8h", 0.3167, 0.3873, 0], ["Bi", "8h", 0.0637, 0.2818, 0]], "relaxed_in": "r²SCAN", "before_relaxation": {"source": "a calculated one from the Alexandria database", "space_group": "I4/m", "cell": {"a": 10.563, "c": 3.787}, "sites": [["Ti", "2a", 0, 0, 0], ["Ti", "8h", 0.3192, 0.3844, 0], ["Bi", "8h", 0.061, 0.2873, 0]]}}, "values": {"formation_energy_eV_per_atom": -0.259, "energy_above_hull_meV_per_atom": 0, "cohesive_energy_eV_per_atom": 3.88, "band_gap_eV": 0.0, "states_at_fermi_level_per_eV_per_atom": 0.54, "unenhanced_sommerfeld_coefficient_mJ_per_K2_per_mol_of_atoms": 1.26, "density_g_per_cm3": 8.28, "volume_Å3_per_atom": 23.96, "magnetic_order": "ferromagnetic", "kind_of_order_is_decided_in_this_method": true, "net_moment_μB_per_formula_unit": 5.5, "formation_energy_with_spin_orbit_eV_per_atom": -0.227, "band_gap_with_spin_orbit_eV": 0.0, "states_at_fermi_level_with_spin_orbit_per_eV_per_atom": 0.58, "dimensions_of_bonding": 3, "is_polar": false, "nearest_neighbours_Å": {"Ti–Bi": 2.88, "Ti–Ti": 2.99}, "neighbours": {"Ti1": "8 Ti at 2.99 Å and 4 Bi at 3.04 Å [cuboctahedron]", "Ti2": "5 Bi (2 at 2.88, 1 at 2.89 and 2 at 2.92 Å) and 4 Ti (2 at 2.99 and 2 at 3.21 Å)", "Bi": "6 Ti at 2.88 to 3.04 Å"}, "shortest_distances_of_other_pairs_Å": {"Bi–Bi": 3.89}, "lowest_mixture_of_other_formulas": [{"formula": "Ti8Bi9", "space_group": "P4/nmm", "share_of_atoms": 0.567, "formation_energy_eV_per_atom": -0.227, "structure_is_from": "the Materials Project"}, {"formula": "Ti2Bi", "space_group": "I4/mmm", "share_of_atoms": 0.433, "formation_energy_eV_per_atom": -0.248, "structure_is_from": "the Materials Project"}], "energy_above_that_mixture_meV_per_atom": -23}, "notes_on_the_results": {"notes": ["The relaxed crystal is itself among the listed phases, one from Alexandria."]}, "run_times": {"relaxation_and_ground_state": ["The learned potential PET-MAD, first guess at the structure, which DFT may not use (9 atoms): 13 s on 4 vCPUs (AMD EPYC).", "r²SCAN single point, 6 runs: from 8 s (9 atoms, 48 k-points, spin-polarised) to 44 s (18 atoms, 24 k-points, spin-polarised) on 4 vCPUs (AMD EPYC), summing to 1.8 min.", "r²SCAN single point, 12 runs (spin-polarised): from 8 s (18 atoms, 80 k-points, light settings) to 49 s (18 atoms, 240 k-points) on 16 vCPUs (AMD EPYC), summing to 5.4 min.", "r²SCAN relaxation, 4 runs (spin-polarised): from 14 s (9 atoms, 180 k-points, 5 steps) to 50 s (18 atoms, 96 k-points, 9 steps) on 16 vCPUs (AMD EPYC), summing to 2.2 min.", "r²SCAN single point with band energies (9 atoms, 648 k-points, bands at 166 k-points, spin-polarised): 28 s on 16 vCPUs (AMD EPYC).", "r²SCAN single point with density of states (9 atoms, 81 k-points, 648-point k-mesh for the density of states, spin-polarised): 12 s on 16 vCPUs (AMD EPYC).", "r²SCAN+SOC single point with density of states (9 atoms, 81 k-points, 648-point k-mesh for the density of states): 27 s on 16 vCPUs (AMD EPYC).", "Together these used 2.5 vCPU-hours."]}}